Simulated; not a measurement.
{"material": "amorphous SiO₂/largely crystalline HfO₂ with an oxide layer of In, at 10.9×10¹⁴ cations/cm²", "family": "thinner and thicker dipole layers between amorphous silica and largely crystalline hafnia", "design": {"dopant": "In", "codopant": null, "share": 50, "cations": 12}, "added_cations_1e14_per_cm2": {"In": 10.88}, "method": "Learned potentials made this structure. NEP89 quenched the two films, and PET-MAD relaxed them, and then, with every mass set to 25 u, melted the middle of the stack at 5000 K, held it at 3200 K for 4.5 ps, cooled it to 1400 K in 9 ps and then to 100 K, and relaxed it. r²SCAN at 500 eV (PAW, Γ point, dipole correction) then relaxed it for up to 12 steps, towards 0.12 eV/Å. Atoms tagged 0 stayed where the potentials put them, and those tagged 2 moved as one body. The undoped stacks' and crystalline oxides' values were calculated beforehand in the DFT code, with the same PAW files. A threshold shift is the vacuum step of a blank, which is the same stack with a layer of HfO₂, less this stack's. The blank's layer has as many cations as this one. What HSE06 adds to the blank is taken from a blank with eight. No cell was tested for whether bonds still join the silica to the hafnia.", "check_against_measurements": "At this dose the method failed its check. With La, Al and Y, mean shifts from the blank were 0.37 V off, where predicting no shift gives 0.29, though the three came out in the measured order. From the stack with no layer, which wasn't the check's zero, they were 0.20 V off. The measured values were interpolated or scaled from other doses, and the other elements and quantities are unchecked at this one. No measured shift was compared for In.", "limits": "There is no silicon channel, gate metal or fixed charge, and the layer was put at the interface by hand. The potentials have no explicit long-range electrostatics. PET-MAD's energies favour large dipoles more than r²SCAN's do, so it probably exaggerates differences between layers. The slab's free faces can set its gap. The melt's height is fixed by an assumed volume for each oxide, which the added thickness mostly repeats.", "note": "This is one small glass. Its step scatters from glass to glass by 0.6 to 1.2 V, depending on the layer, so only the mean of many is a prediction. A state's shares are as the DFT code divides it among the atoms, and another division would give other shares.", "zero_of_the_shifts": "The blank only adds HfO₂ to HfO₂, which should shift nothing, yet its vacuum step lies 0.41 ± 0.05 V from that of the stack with no layer, for an unknown cause. So the zero of these shifts is unsure by about that much, and those from the blank were mostly more negative than the measured ones. This layer's mean shift is negative from the blank and positive from the stack with no layer, so the calculation doesn't show which way it moves a threshold.", "threshold_shift_of_all_cells_V": {"mean": -0.212, "standard_error": 0.07, "cells": 126, "mean_from_the_stack_with_no_layer": 0.197}, "r2SCAN": {"vacuum_step_hafnia_less_silica_eV": -2.114, "slab_gap_eV": 2.944, "highest_filled_state_shares": {"Si": 0.02, "O": 0.95, "Hf": 0.0, "In": 0.02}, "lowest_empty_state_shares": {"Si": 0.02, "O": 0.56, "Hf": 0.07, "In": 0.35}, "threshold_shift_V": -0.114, "largest_force_left_eV_per_angstrom": 0.103, "dopants": {"In": {"effective_coordination_number": 4.69, "oxygen_bond_angstrom": 2.111, "share_of_its_oxygens_on_Si": 0.36, "share_of_its_oxygens_on_Hf": 0.71}}, "Si_O_Si_bridges": 39, "oxygens_on_one_Si": 18, "O_O_bonds": 0}, "structure_from_the_learned_potentials": {"cell_angstrom": [10.5, 10.5, 31.0], "elements": "Si O O O O O O Si O Si O O Si O Si Si O O O O O O O Si O Si Si Si O Si O O Si O Si O O O Si Si O O O O O O Si Si O O O O O O Si Si O O O O O Si Si O O O O Si O Si O Si O Hf Hf O Hf Hf Hf O O Hf Hf O O Hf Hf O Hf O O O O O O O Hf O Hf Hf O O O Hf O O O O O O Hf O O Hf O O O Hf O O O Hf O O O Hf O Hf O O O O O O O Hf Hf O Hf Hf O O O O O In In In In In O In O O O O In O In In O O O O In O In O O O O O In O", "tags": "000101010101000101100110101010011100000101101001111000110010110010111110122221212221221211212122211112212211221111111222222112211121212112212111111111111111111111111111111111", "positions_angstrom": [[4.192, 7.309, 6.611], [10.113, 2.678, 7.287], [5.676, 0.878, 5.489], [9.693, 4.313, 16.635], [7.445, 2.252, 6.994], [2.712, 8.134, 16.561], [2.158, 2.069, 6.765], [3.826, 9.271, 16.26], [2.629, 6.923, 6.383], [9.332, 3.194, 13.61], [1.363, 6.406, 8.711], [2.279, 6.21, 11.052], [7.486, 5.762, 8.945], [6.693, 7.176, 8.832], [5.198, 10.013, 6.308], [8.395, 0.282, 10.154], [8.448, 8.192, 6.744], [7.705, 5.289, 10.441], [6.121, 7.581, 13.105], [10.499, 6.681, 6.344], [5.989, 3.708, 5.621], [2.138, 1.59, 14.914], [2.21, 8.713, 9.912], [3.377, 1.341, 7.561], [8.77, 8.129, 12.797], [1.363, 6.176, 7.084], [7.483, 8.138, 13.813], [5.959, 2.256, 6.371], [0.525, 6.291, 15.324], [1.162, 3.162, 7.447], [6.44, 9.789, 7.329], [0.356, 9.611, 13.26], [1.494, 7.301, 10.132], [1.729, 1.649, 11.274], [8.837, 1.728, 7.592], [5.156, 6.067, 6.251], [8.263, 9.516, 9.147], [6.666, 4.734, 7.991], [5.213, 7.354, 9.449], [7.425, 4.289, 11.673], [4.788, 8.552, 5.705], [2.638, 9.099, 19.763], [4.738, 5.916, 10.074], [4.737, 2.256, 7.471], [7.088, 0.583, 11.04], [1.644, 3.34, 9.002], [6.424, 5.077, 6.397], [5.952, 1.648, 11.55], [7.637, 7.363, 15.214], [0.163, 3.926, 14.236], [6.456, 3.128, 11.09], [8.926, 6.031, 8.262], [8.643, 1.626, 9.199], [3.774, 10.405, 6.977], [0.422, 4.728, 15.637], [5.551, 6.052, 13.42], [4.245, 7.67, 8.208], [7.83, 5.786, 5.896], [5.186, 8.581, 10.463], [1.404, 4.589, 6.76], [0.169, 7.748, 11.042], [9.995, 8.882, 12.005], [8.938, 6.659, 6.751], [8.978, 0.225, 6.979], [9.545, 10.22, 11.163], [2.813, 1.052, 9.058], [8.888, 3.76, 12.158], [2.484, 2.495, 10.153], [3.353, 3.738, 10.8], [3.632, 5.33, 11.119], [5.316, 8.815, 16.847], [8.029, 9.513, 7.537], [7.563, 1.448, 21.508], [9.532, 1.429, 25.084], [4.284, 9.263, 23.984], [0.785, 7.824, 25.508], [6.033, 1.428, 25.085], [2.486, 1.985, 16.786], [9.532, 6.679, 25.083], [6.435, 6.952, 20.271], [2.534, 8.146, 23.691], [7.782, 9.266, 23.987], [2.533, 6.675, 25.08], [4.184, 4.148, 21.768], [0.78, 5.383, 25.45], [0.783, 4.012, 23.982], [9.704, 5.556, 21.429], [7.778, 5.385, 25.457], [4.351, 7.767, 19.743], [9.841, 1.645, 20.089], [7.784, 2.578, 25.511], [9.871, 9.48, 19.407], [6.033, 2.898, 23.695], [2.483, 4.299, 19.596], [7.784, 7.827, 25.511], [4.282, 7.824, 25.509], [7.781, 4.015, 23.985], [7.843, 4.563, 21.817], [6.259, 6.689, 16.599], [6.08, 0.067, 21.324], [5.773, 9.273, 19.648], [2.533, 2.896, 23.69], [4.281, 2.574, 25.509], [7.634, 3.017, 16.441], [7.778, 0.136, 25.459], [9.521, 0.176, 23.5], [7.723, 9.315, 21.641], [2.602, 1.878, 20.577], [0.785, 2.574, 25.508], [2.528, 0.171, 23.498], [2.516, 5.505, 21.322], [9.61, 4.44, 19.695], [0.912, 1.769, 17.957], [9.496, 0.714, 18.025], [10.223, 9.768, 16.455], [2.484, 6.721, 19.593], [6.739, 5.083, 12.894], [0.783, 9.262, 23.983], [9.532, 8.15, 23.696], [6.028, 0.175, 23.499], [0.78, 0.133, 25.452], [4.283, 4.013, 23.982], [2.53, 5.421, 23.498], [3.583, 0.202, 17.127], [9.234, 7.146, 20.348], [6.033, 6.676, 25.084], [6.027, 5.424, 23.497], [5.931, 5.409, 21.361], [4.362, 9.611, 21.893], [0.392, 6.942, 18.164], [4.283, 0.133, 25.455], [8.046, 3.291, 14.547], [6.034, 8.149, 23.696], [0.904, 6.76, 21.564], [9.52, 5.425, 23.498], [4.208, 2.975, 19.81], [0.814, 8.051, 19.957], [9.532, 2.9, 23.696], [2.533, 1.426, 25.082], [7.814, 8.45, 19.543], [4.282, 5.382, 25.454], [6.01, 3.988, 19.94], [4.214, 6.68, 21.437], [0.797, 4.193, 21.796], [9.81, 1.634, 13.417], [9.077, 5.703, 18.029], [5.674, 0.408, 14.596], [0.887, 2.942, 19.845], [5.733, 0.262, 17.958], [0.657, 8.002, 16.348], [6.134, 1.551, 16.311], [7.934, 2.986, 20.206], [4.53, 1.215, 10.898], [7.423, 9.766, 14.208], [8.971, 1.425, 16.202], [4.621, 6.501, 18.099], [9.326, 0.034, 14.716], [5.277, 1.27, 19.86], [3.742, 9.949, 10.257], [2.56, 0.004, 21.304], [5.266, 5.975, 15.015], [4.038, 9.7, 14.714], [4.217, 5.596, 12.612], [7.725, 10.238, 18.442], [9.419, 0.144, 21.387], [7.818, 7.355, 17.902], [1.322, 1.102, 13.148], [1.839, 4.253, 16.442], [8.156, 2.364, 18.287], [5.82, 1.713, 13.139], [0.724, 9.523, 21.765], [7.117, 4.913, 17.101], [2.719, 5.634, 17.773], [3.89, 2.932, 17.866]]}, "structure_after_r2SCAN": {"cell_angstrom": [10.5, 10.5, 31.0], "elements": "Si O O O O O O Si O Si O O Si O Si Si O O O O O O O Si O Si Si Si O Si O O Si O Si O O O Si Si O O O O O O Si Si O O O O O O Si Si O O O O O Si Si O O O O Si O Si O Si O Hf Hf O Hf Hf Hf O O Hf Hf O O Hf Hf O Hf O O O O O O O Hf O Hf Hf O O O Hf O O O O O O Hf O O Hf O O O Hf O O O Hf O O O Hf O Hf O O O O O O O Hf Hf O Hf Hf O O O O O In In In In In O In O O O O In O In In O O O O In O In O O O O O In O", "tags": "000101010101000101100110101010011100000101101001111000110010110010111110122221212221221211212122211112212211221111111222222112211121212112212111111111111111111111111111111111", "positions_angstrom": [[4.192, 7.309, 6.611], [10.113, 2.678, 7.287], [5.676, 0.878, 5.489], [9.806, 3.925, 16.467], [7.445, 2.252, 6.994], [2.756, 7.813, 16.397], [2.158, 2.069, 6.765], [3.89, 8.927, 16.106], [2.629, 6.923, 6.383], [9.368, 2.923, 13.448], [1.363, 6.406, 8.711], [2.302, 6.13, 11.035], [7.486, 5.762, 8.945], [6.693, 7.176, 8.832], [5.198, 10.013, 6.308], [8.439, 0.266, 10.152], [8.448, 8.192, 6.744], [7.724, 5.233, 10.423], [6.088, 7.376, 13.029], [10.499, 6.681, 6.344], [5.989, 3.708, 5.621], [2.194, 1.214, 14.77], [2.165, 8.682, 10.013], [3.377, 1.341, 7.561], [8.718, 7.996, 12.658], [1.363, 6.176, 7.084], [7.457, 7.931, 13.706], [5.959, 2.256, 6.371], [0.614, 5.923, 15.166], [1.162, 3.162, 7.447], [6.44, 9.789, 7.329], [0.372, 9.361, 13.166], [1.502, 7.226, 10.135], [1.716, 1.657, 11.251], [8.837, 1.728, 7.592], [5.156, 6.067, 6.251], [8.263, 9.516, 9.147], [6.666, 4.734, 7.991], [5.213, 7.354, 9.449], [7.462, 4.159, 11.592], [4.788, 8.552, 5.705], [2.694, 8.698, 19.581], [4.75, 5.901, 10.045], [4.737, 2.256, 7.471], [7.178, 0.538, 11.104], [1.644, 3.34, 9.002], [6.424, 5.077, 6.397], [5.976, 1.57, 11.524], [7.675, 7.099, 15.069], [0.25, 3.584, 14.05], [6.45, 3.041, 11.014], [8.926, 6.031, 8.262], [8.643, 1.626, 9.199], [3.774, 10.405, 6.977], [0.518, 4.357, 15.461], [5.576, 5.836, 13.346], [4.245, 7.67, 8.208], [7.83, 5.786, 5.896], [5.175, 8.559, 10.482], [1.404, 4.589, 6.76], [0.114, 7.578, 10.957], [9.971, 8.728, 11.893], [8.938, 6.659, 6.751], [8.978, 0.225, 6.979], [9.617, 10.124, 11.099], [2.813, 1.052, 9.058], [8.914, 3.554, 12.026], [2.474, 2.472, 10.12], [3.423, 3.665, 10.71], [3.656, 5.248, 11.057], [5.365, 8.444, 16.715], [8.029, 9.513, 7.537], [7.614, 1.024, 21.336], [9.584, 0.978, 24.894], [4.336, 8.812, 23.794], [0.837, 7.372, 25.318], [6.085, 0.976, 24.895], [2.551, 1.631, 16.615], [9.584, 6.228, 24.893], [6.512, 6.544, 20.121], [2.586, 7.695, 23.501], [7.834, 8.814, 23.797], [2.585, 6.224, 24.89], [4.242, 3.711, 21.583], [0.832, 4.932, 25.26], [0.835, 3.561, 23.792], [9.764, 5.137, 21.246], [7.83, 4.934, 25.267], [4.406, 7.382, 19.589], [9.893, 1.241, 19.918], [7.836, 2.126, 25.321], [9.941, 9.081, 19.241], [6.085, 2.447, 23.505], [2.539, 3.897, 19.412], [7.836, 7.376, 25.321], [4.334, 7.373, 25.319], [7.833, 3.564, 23.795], [7.898, 4.123, 21.638], [6.333, 6.373, 16.469], [6.137, -0.353, 21.145], [5.854, 8.859, 19.475], [2.585, 2.444, 23.5], [4.333, 2.123, 25.319], [7.689, 2.669, 16.285], [7.83, -0.315, 25.269], [9.573, -0.275, 23.31], [7.778, 8.894, 21.484], [2.656, 1.474, 20.394], [0.837, 2.123, 25.318], [2.58, -0.28, 23.308], [2.578, 5.078, 21.142], [9.681, 4.057, 19.514], [0.986, 1.374, 17.786], [9.557, 0.326, 17.848], [10.236, 9.404, 16.305], [2.545, 6.315, 19.424], [6.808, 4.909, 12.856], [0.835, 8.811, 23.793], [9.584, 7.699, 23.506], [6.08, -0.276, 23.309], [0.832, -0.318, 25.262], [4.335, 3.562, 23.792], [2.581, 4.97, 23.308], [3.67, -0.141, 16.976], [9.305, 6.755, 20.207], [6.085, 6.225, 24.894], [6.079, 4.973, 23.307], [5.986, 4.986, 21.172], [4.413, 9.161, 21.699], [0.462, 6.569, 17.985], [4.335, -0.318, 25.265], [8.108, 3.029, 14.416], [6.086, 7.698, 23.506], [0.97, 6.32, 21.38], [9.572, 4.974, 23.308], [4.266, 2.569, 19.621], [0.875, 7.629, 19.781], [9.584, 2.449, 23.506], [2.585, 0.975, 24.892], [7.888, 8.048, 19.387], [4.334, 4.931, 25.264], [6.061, 3.581, 19.747], [4.272, 6.242, 21.256], [0.847, 3.751, 21.615], [9.797, 1.355, 13.266], [9.164, 5.316, 17.834], [5.629, 0.19, 14.422], [0.94, 2.538, 19.653], [5.819, -0.111, 17.783], [0.71, 7.654, 16.161], [6.182, 1.233, 16.177], [7.986, 2.57, 20.033], [4.582, 1.104, 10.864], [7.378, 9.535, 14.14], [9.034, 1.086, 16.048], [4.685, 6.124, 17.952], [9.333, -0.278, 14.558], [5.311, 0.857, 19.706], [3.727, 9.904, 10.192], [2.613, -0.403, 21.118], [5.284, 5.702, 14.935], [4.099, 9.369, 14.566], [4.242, 5.4, 12.557], [7.788, 9.87, 18.318], [9.483, -0.28, 21.197], [7.928, 7.0, 17.741], [1.308, 0.85, 13.013], [1.934, 3.865, 16.253], [8.225, 1.99, 18.117], [5.816, 1.648, 13.115], [0.783, 9.085, 21.591], [7.213, 4.582, 16.945], [2.794, 5.238, 17.599], [3.967, 2.585, 17.684]]}, "run_times": ["melt and quench of 2 cells with the learned potential PET-MAD, 64 runs (174 atoms): 3,226 to 5,689 s each on 4 vCPUs (AMD EPYC, Intel Xeon).", "r²SCAN relaxation, 127 runs (174 atoms): 132 to 1,174 s each on 16 vCPUs (AMD EPYC, Intel Xeon).", "HSE06 single point, 4 runs (174 atoms): 539 to 1,012 s each on 16 vCPUs (AMD EPYC, Intel Xeon)."]}